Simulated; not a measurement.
{"step": "NiCp(NO)* → Ni(cyclo[CCHCHCHCH])(NO)* + H*", "covered_by": "Si*, 3 in the cell, or 2.6 a nm²", "abbreviations": {"Cp": "cyclopentadienyl, C5H5"}, "face": "NiSi(111)", "about": "Part of a network of reactions for the thermal atomic layer deposition of NiSi on itself. The slab was cut from the crystal at rev-vdW-DF2's lattice (a = 5.156, b = 3.364, c = 5.600 Å), and is 8.2 Å thick, with its lowest 57% of atoms held and Ni and Si outermost. In rev-vdW-DF2 it had the lowest surface energy, by only 1 to 3%, of 39 endings of 9 low-index faces that aren't polar, each in its smallest cell, at chemical potentials midway between those of the film's equilibria with its two neighbouring solids. In rev-vdW-DF2's tests of this slab with Cl, CO and an adatom, a finer k-mesh than the energies' moved an energy of adsorption by up to 0.01 eV (0.8%), a wider cell (where the site was the same) by 0.009 eV (0.7%), and more held layers by 0.03 eV (2.3%), where the percentages are of those energies' mean size.", "method": "Plane-wave PAW DFT in our DFT code. rev-vdW-DF2 made the structures and vibrations, from starts that learned potentials proposed, and r²SCAN+rVV10, optB88-vdW and RPBE are single points on those structures. optB88-vdW is close kin to rev-vdW-DF2, so their agreement shows little. RPBE has no dispersion, so it binds large fragments too weakly, to the slab and to each other. A star marks what is adsorbed. Energies are electronic, with no zero-point energy unless they say so. PET-MAD ran with D3 dispersion. The slab is Ni42Si48, with its lowest 51 atoms held, in a cell of 1.16 nm² by 27.5 Å, with a dipole correction. Its k-mesh is 2×2 shifted for structures and 3×3 shifted for energies, which are extrapolated from a Gaussian smearing of 0.2 eV. Each energy had a search for lower electronic states. rev-vdW-DF2's also tested for a magnet, and the other methods have spin only where it found one. In a bond or a structure the slab's atoms are marked (s) and the layer's (l), and z is from the slab's highest atom under the layer alone. Atoms count as bonded within 1.22 times the sum of their covalent radii plus 0.1 Å, and hollows of different stacking aren't told apart. Wavenumbers are with the slab held still, so by the reduced mass the stretch of a bond to one of its atoms is too low, by up to about half where that atom is much the lighter. The layer is held still too, so the stretch of a heavy atom's bond to one of its light atoms can be several times too low. The layer serves as the surface. Its atoms stay near their places in the lowest arrangement found in which all touch the slab, and none of the slab's moves by over about 1.8 Å. Each energy is taken against that layer alone. Whatever the equation names is added to the whole layer. Whether such a layer would form, or last at a process's temperature, isn't tested here. Each reactant and product is at its lowest found, in a cell of its own with the whole layer.", "the_layer_alone_in_rev-vdW-DF2": {"copies_by_their_bonds": {"Si to 2 Ni and 3 Si": 3}}, "search": "The learned potential PET-MAD began 18 scans and 40 guesses with the bonds half made, and refined the lowest. DFT tried 1 of its lowest paths, and a lower one may exist. Moves between sites are taken to be faster than the step.", "known_errors": ["Against 15 barriers of small molecules on Ru, Rh, Ir and NiAl, derived from measurements (three are those of functionals that match molecular beams, one of them RPBE), the mean absolute error was 0.41 eV (46% of the mean size) in rev-vdW-DF2, 0.50 (55%) in r²SCAN+rVV10, 0.35 (39%) in optB88-vdW and 0.16 (18%) in RPBE. On average rev-vdW-DF2 put the 7 from the gas 0.56 eV (77%) too low, the 5 splittings on the surface 0.29 eV (31%) too low and the 3 recombinations 0.28 eV (22%) too high. In rev-vdW-DF2, 29 differences between them of over 0.2 eV (0.87 on average) were 58% off, and 86% had the right sign. So rev-vdW-DF2 missed our pass mark (0.2 eV and 25%, with differences under 50% off and 85% right in sign). RPBE met it. Trends between faces are barely tested. No measured case had a halogen, a precursor or a large ligand, or was on Mo or a silicide.", "In all 26 whole reactions that were checked against tabulated enthalpies (of metal halides, carbonyls and RuO₄), all four methods put the way from the gaseous precursor to the film too far uphill, by a mean 1.6 to 1.9 eV a molecule (47% to 57% of the mean size). Their spread doesn't show this error, and how it's shared among the steps is unknown.", "That check is of clean faces. Among spectators only two values were checked, water's binding among O on Ru and CO's barrier to burning among O on Rh (with 0.44 of a layer, against the measured 0.5), and the mean absolute error was 0.18 eV (20% of the mean size) in rev-vdW-DF2, 0.33 (37%) in r²SCAN+rVV10, 0.18 (21%) in optB88-vdW and 0.27 (30%) in RPBE. These are too few for a pass.", "A lower arrangement may exist. A fragment that is no step's reactant has seldom had such a start.", "Of 161 random states and tops on covered faces, a search twice as long from another seed found one lower by over 0.1 eV for 29 (18%), by 1.12 eV at most, and only a higher one for 25. It found one for 1 of the 2 that had none.", "In 14 random cases with no spin in the narrower cells, VASP's r²SCAN+rVV10 gave the saddles' heights over their two ends within 0.008 eV of this program's on average (1.0% of their mean size), and 0.04 eV at worst."], "outcome": "The top is a saddle that was converged on DFT's forces, with a negative curvature along its mode. DFT relaxations from its two sides gave the structures before and after it. Those could stop at 0.05 eV/Å, so either may be a shelf and no true minimum.", "top_above_the_reactants_eV": {"covered": {"r²SCAN+rVV10": 1.42, "optB88-vdW": 1.34}, "clean": {"rev-vdW-DF2": 1.66, "r²SCAN+rVV10": 1.68, "optB88-vdW": 1.76, "RPBE": 1.93}}, "top_above_the_free_molecule_eV": {"covered": {"rev-vdW-DF2": -0.58, "r²SCAN+rVV10": -0.9, "optB88-vdW": -0.63, "RPBE": 1.02, "range": "1.92 eV, 245% of their mean size (0.32 eV without RPBE)", "signs": "differ, but only by RPBE's"}, "clean": {"rev-vdW-DF2": -1.11, "r²SCAN+rVV10": -1.58, "optB88-vdW": -1.1, "RPBE": 0.6}}, "rise_of_the_top_from_the_clean_face_eV": {"rev-vdW-DF2": 0.52, "r²SCAN+rVV10": 0.68, "optB88-vdW": 0.46, "RPBE": 0.42, "range": "0.26 eV, 50% of their mean size (0.22 eV without RPBE)", "signs": "agree"}, "rates": {"about": "By transition-state theory, at kT/h over the highest in free energy of the top and the two sides, with no tunnelling, diffusion or count of equivalent paths. Where two fragments meet, a constant is per site, and is to be multiplied by both coverages. The adsorbate's atoms vibrate harmonically on a rigid slab, with imaginary modes and those under 50 cm⁻¹ raised to that, which understates the entropy of what is loosely bound. They leave out the layer's own vibrations and the entropy of its arrangements. The products apart have no energy here, so no rise to them is counted.", "°C": [200, 300, 400], "forward": {"rev-vdW-DF2_zero_point_change_to_the_top_eV": -0.19, "rev-vdW-DF2_prefactor_over_the_top_at_300_°C_per_s": "2.3e+12", "log10_rate_constant_per_s": {"rev-vdW-DF2": [0.4, 2.6, 4.1], "r²SCAN+rVV10": [-0.8, 1.5, 3.2], "optB88-vdW": [0.0, 2.2, 3.8], "RPBE": [0.5, 2.6, 4.1], "range": [1.1, 0.9], "range_without_RPBE": [1.2, 1.1, 0.9]}}, "from_the_gas": {"about": "Of an ideal gas that is trapped at every collision, and then either leaves or takes this step, on 15 sites a nm².", "collisions_per_site_and_s_at_10_Pa": [6500.0, 5900.0, 5500.0], "log10_chance_per_collision": {"rev-vdW-DF2": [0.0, 0.0, -0.2], "r²SCAN+rVV10": [0.0, 0.0, 0.0], "optB88-vdW": [0.0, 0.0, -0.1], "RPBE": [-14.8, -13.1, -11.8], "range": [14.8, 13.1, 11.8], "range_without_RPBE": [0.0, 0.0, 0.2]}}}, "in_rev-vdW-DF2": {"apart": {"NiCp(NO)*": "Ni to 1 Ni and 2 Si; N to 2 Si; O to 1 Si", "H*": "H to 1 Si"}, "along_the_path": {"before": {"eV_against_the_top_on_the_structures_mesh": -1.15, "parting_C6–H7_Å": 1.09, "bonded": "Ni to 1 Ni and 1 Si; N to 1 Si; O to 1 Si"}, "top": {"eV_against_the_top_on_the_structures_mesh": 0.0, "parting_C6–H7_Å": 1.59, "bonded": "Ni to 1 Ni and 2 Si; C to 1 Si; H to 1 Si; N to 1 Si; O to 1 Si"}, "after": {"eV_against_the_top_on_the_structures_mesh": -0.47, "parting_C6–H7_Å": 2.88, "bonded": "Ni to 1 Ni and 2 Si; C to 1 Si; H to 1 Si; N to 1 Si; O to 1 Si"}}, "at_the_top": {"bonds_to_the_slab_Å": {"Ni1–Ni(s)": [2.61], "Ni1–Si(s)": [2.66, 2.81], "C6–Si(s)": [1.94], "H7–Si(l)": [1.67], "N12–Si(s)": [1.75], "O13–Si(l)": [1.7]}, "own_bonds_Å": {"Ni1–C2": 2.16, "Ni1–C4": 2.13, "C2–C4": 1.41, "Ni1–C6": 2.14, "C4–C6": 1.46, "Ni1–C8": 2.11, "C6–C8": 1.48, "Ni1–C10": 2.15, "C2–C10": 1.44, "C8–C10": 1.41, "Ni1–N12": 1.82, "N12–O13": 1.47}, "bader_charge_e": -2.39, "bader_charges_e": {"Ni1": 0.53, "C2": -0.08, "C4": -0.08, "C6": -0.67, "C8": -0.12, "C10": -0.09, "N12": -0.92, "O13": -0.97}, "work_function_eV": {"the_layer_alone": 4.85, "with_it": 4.38}, "wavenumbers_cm-1": "961i 68 94 117 139 183 214 229 274 281 328 376 448 541 584 605 696 747 754 781 794 808 821 865 883 972 1030 1034 1093 1137 1202 1259 1332 1380 1403 3115 3120 3133 3145", "structure_Å": "Ni1 0.00 0.00 2.05; C2 -1.14 -0.34 3.85; H3 -1.27 0.39 4.66; C4 -1.97 -0.46 2.72; H5 -2.84 0.16 2.50; C6 -1.48 -1.54 1.86; H7 -2.66 -2.60 1.70; C8 -0.28 -2.03 2.55; H9 0.37 -2.83 2.19; C10 -0.09 -1.31 3.75; H11 0.71 -1.46 4.47; N12 0.07 1.76 1.60; O13 -1.19 2.51 1.77; Si(s) -1.14 -1.22 -0.02; Ni(s) 1.07 -0.50 -0.28; Si(s) 0.60 1.75 -0.07; Si(l) -3.36 -3.66 0.62; Si(l) -1.89 2.51 0.22"}}, "notes": ["The two faces' tops are bound in unlike ways, so their difference includes a change of path."], "doubts": ["Some of these results are doubtful; see the notes after them."], "notes_on_the_results": {"doubts": ["In rev-vdW-DF2 1 of 5 starts of NiCp(NO)* didn't stay as they were. The lowest of those became Ni(Cp)* + NO*, 0.60 eV below the given state, which may be short-lived."]}, "run_times": ["a search for a fragment's layers with the learned potential PET-MAD (111 atoms): 1,681 s on 16 vCPUs (AMD EPYC).", "anneals by molecular dynamics, and relaxations with a learned potential, and not DFT (93 atoms): 109 s on one shared H100.", "relaxations with a learned potential, and not DFT (93 atoms): 1 s on one shared H100.", "rev-vdW-DF2 relaxation of a slab in our DFT code, 3 runs (93 atoms): 52 to 58 s each on 16 vCPUs (AMD EPYC).", "rev-vdW-DF2 single point on a slab in our DFT code, with a search for lower electronic states, 4 runs (93 to 106 atoms): 30 to 921 s each on 16 vCPUs (AMD EPYC, Intel Xeon).", "a search for a fragment's poses with the learned potential PET-MAD (106 atoms): 1,914 s on 16 vCPUs (Intel Xeon).", "a search for a step's saddles with the learned potential PET-MAD (106 atoms): 1,132 s on 16 vCPUs (AMD EPYC).", "rev-vdW-DF2 search for a saddle and its ends in our DFT code, with the learned potential PET-MAD choosing the steps (106 atoms): 806 s on 16 vCPUs (Intel Xeon).", "r²SCAN+rVV10 single point on a slab in our DFT code, with a search for lower electronic states, 2 runs (93 to 106 atoms): 242 to 434 s each on 16 vCPUs (Intel Xeon).", "optB88-vdW single point on a slab in our DFT code, with a search for lower electronic states, 2 runs (93 to 106 atoms): 52 to 59 s each on 16 vCPUs (AMD EPYC).", "RPBE single point on a slab in our DFT code, with a search for lower electronic states, 2 runs (93 to 106 atoms): 44 to 63 s each on 16 vCPUs (AMD EPYC).", "rev-vdW-DF2 force constants of an adsorbate by finite differences in our DFT code, 3 runs (106 atoms): 477 to 898 s each on 16 vCPUs (AMD EPYC, Intel Xeon)."]}